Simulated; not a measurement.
{"series": "cyclo[CCCH2CH2CHCHCHCH2]*, on the clean faces of conductors", "what_changes": "the face", "about": "These values are gathered from the members' own records, and the series may have further members that aren't given here. A pair of members is compared in the methods that have both. The methods disagree on it if two put it in opposite orders, each by more than any stated margin, and it's otherwise too close to tell if one is within that margin. Signs are counted likewise. A percentage is null where the mean size is within the margin. Agreement between methods doesn't show that they're right.", "quantities": [{"quantity": "the energy of 8 CH4(g) → cyclo[CCCH2CH2CHCHCHCH2]* + 11.5 H2(g), in eV", "methods_and_checks": ["Plane-wave PAW DFT. rev-vdW-DF2 made the structures and vibrations, from starts that learned potentials proposed, and r²SCAN+rVV10, optB88-vdW and RPBE are single points on those structures. optB88-vdW is close kin to rev-vdW-DF2, so their agreement shows little, and RPBE has no dispersion, so it binds large fragments too weakly. A star marks what is adsorbed. Each fragment is alone in its cell on a clean face, where a film that grows is crowded and rough. Energies are electronic, with no zero-point energy unless they say so. Against 9 binding energies of H, O and small molecules on Ru, Rh and Ir, derived from measurements, the mean absolute error was 0.33 eV (29% of the mean size) in rev-vdW-DF2, 0.49 (43%) in r²SCAN+rVV10, 0.33 (29%) in optB88-vdW and 0.29 (25%) in RPBE. In rev-vdW-DF2, all of them were too strong. RPBE's error is mostly that of NH₃ and two alkanes, which it binds too weakly or not at all. In rev-vdW-DF2, 7 differences between them of over 0.2 eV (0.61 on average) were 25% off, and 100% had the right sign. So rev-vdW-DF2 missed our pass mark (0.2 eV and 25%, with differences under 50% off and 85% right in sign). Trends between faces are barely tested. No measured case had a halogen, a precursor or a large ligand, or was on Mo or a compound."], "members": [{"member": "IrAl(110)", "rev-vdW-DF2": 7.28, "r²SCAN+rVV10": 8.1, "optB88-vdW": 7.45, "RPBE": 10.11}, {"member": "Rh(211)", "rev-vdW-DF2": 6.03, "r²SCAN+rVV10": 6.68, "optB88-vdW": 6.14, "RPBE": 9.17}], "agreement": {"margin": 0.05, "all methods but RPBE": {"on_each_member's_sign": {"agree": 2, "disagree": 0}, "on_each_pair's_order": {"agree": 1, "disagree": 0}}, "all methods": {"on_each_member's_sign": {"agree": 2, "disagree": 0}, "on_each_pair's_order": {"agree": 1, "disagree": 0}}, "r²SCAN+rVV10 against rev-vdW-DF2": {"on_each_member's_sign": {"agree": 2, "disagree": 0}, "on_each_pair's_order": {"agree": 1, "disagree": 0}, "mean_difference": 0.735, "mean_absolute_difference_as_percent_of_the_mean_size": 11.0, "mean_absolute_difference_in_changes_between_members_as_percent_of_their_mean_size": 13.6}, "optB88-vdW against rev-vdW-DF2": {"on_each_member's_sign": {"agree": 2, "disagree": 0}, "on_each_pair's_order": {"agree": 1, "disagree": 0}, "mean_difference": 0.14, "mean_absolute_difference_as_percent_of_the_mean_size": 2.1, "mean_absolute_difference_in_changes_between_members_as_percent_of_their_mean_size": 4.8}, "RPBE against rev-vdW-DF2": {"on_each_member's_sign": {"agree": 2, "disagree": 0}, "on_each_pair's_order": {"agree": 1, "disagree": 0}, "mean_difference": 2.98, "mean_absolute_difference_as_percent_of_the_mean_size": 44.9, "mean_absolute_difference_in_changes_between_members_as_percent_of_their_mean_size": 24.8}}}]}